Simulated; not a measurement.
{"step": "MoO2* → MoO* + O*", "face": "Mo₅Si₃(110)", "about": "Part of a network of reactions for the thermal atomic layer deposition of Mo5Si3 on itself. The slab was cut from the crystal at rev-vdW-DF2's lattice (a = 9.661, c = 4.905 Å), and is 6.8 Å thick, with its lowest 39% of atoms held and Si outermost. In rev-vdW-DF2 it had the lowest surface energy of 18 endings of 3 low-index faces that aren't polar, each in its smallest cell, at chemical potentials midway between those of the film's equilibria with its two neighbouring solids. In rev-vdW-DF2's tests of this slab with Cl, CO and an adatom, a finer k-mesh than the energies' moved an energy of adsorption by up to 0.01 eV (0.7%), a wider cell (where the site was the same) by 0.010 eV (0.5%), and more held layers by 0.11 eV (5.8%), where the percentages are of those energies' mean size.", "method": "Plane-wave PAW DFT in our DFT code. rev-vdW-DF2 made the structures and vibrations, from starts that learned potentials proposed, and r²SCAN+rVV10, optB88-vdW and RPBE are single points on those structures. optB88-vdW is close kin to rev-vdW-DF2, so their agreement shows little, and RPBE has no dispersion, so it binds large fragments too weakly. A star marks what is adsorbed. Each fragment is alone in its cell on a clean face, where a film that grows is crowded and rough. Energies are electronic, with no zero-point energy unless they say so. The slab is Mo30Si24, with its lowest 21 atoms held, in a cell of 1.01 nm² by 22.5 Å, with a dipole correction. Its k-mesh is 2×2 shifted for structures and 3×3 for energies, which are extrapolated from a Gaussian smearing of 0.2 eV. Each energy had a search for lower electronic states. rev-vdW-DF2's also tested for a magnet, and the other methods have spin only where it found one. Wavenumbers are with the slab held still, so by the reduced mass the stretch of a bond to one of its atoms is too low, by up to about half where that atom is much the lighter. Reactants and products are each at their lowest found, and apart, from runs that aren't among those timed here. Atoms count as bonded within 1.22 times the sum of their covalent radii plus 0.1 Å, and hollows of different stacking aren't told apart.", "search": "The learned potential PET-MAD began 18 scans and 40 guesses with the bonds half made, and refined the lowest, which it also tried at 24 other places. Another learned potential climbed from 32 copies of the lowest tops. DFT tried 2 of the lowest paths, and a lower one may exist. Moves between sites and conformers are taken to be faster than the step. One calculator jumped between all these structures, which is the likely cause of any warning on its trajectory's energy.", "known_errors": ["Against 15 barriers of small molecules on Ru, Rh, Ir and NiAl, derived from measurements (three are those of functionals that match molecular beams, one of them RPBE), the mean absolute error was 0.41 eV (46% of the mean size) in rev-vdW-DF2, 0.50 (55%) in r²SCAN+rVV10, 0.35 (39%) in optB88-vdW and 0.16 (18%) in RPBE. On average rev-vdW-DF2 put the 7 from the gas 0.56 eV (77%) too low, the 5 splittings on the surface 0.29 eV (31%) too low and the 3 recombinations 0.28 eV (22%) too high. In rev-vdW-DF2, 29 differences between them of over 0.2 eV (0.87 on average) were 58% off, and 86% had the right sign. So rev-vdW-DF2 missed our pass mark (0.2 eV and 25%, with differences under 50% off and 85% right in sign). RPBE met it. Trends between faces are barely tested. No measured case had a halogen, a precursor or a large ligand, or was on Mo or a silicide.", "In all 26 whole reactions that were checked against tabulated enthalpies (of metal halides, carbonyls and RuO₄), all four methods put the way from the gaseous precursor to the film too far uphill, by a mean 1.6 to 1.9 eV a molecule (47% to 57% of the mean size). Their spread doesn't show this error, and how it's shared among the steps is unknown.", "A random 162 steps were searched again on PET-MAD alone, about three times as hard and from another seed. In rev-vdW-DF2 its top was over 0.1 eV lower (about 14% of a typical barrier) in 24, and that much higher in 11. Only 10 of the lower ones were converged saddles that lead to the products, and those were at most 0.5 eV lower.", "As a test of the program alone, VASP made r²SCAN+rVV10 single points on the same structures for 1099 steps of smaller fragments without spin. Its barriers differed from our DFT code's by a mean 0.004 eV (0.6% of their mean size), and by at most 0.03."], "outcome": "The top is a saddle that was converged on DFT's forces, with a negative curvature along its mode. DFT relaxations from its two sides gave the structures before and after it. Those could stop at 0.05 eV/Å, so either may be a shelf and no true minimum.", "top_above_the_reactants_eV": {"rev-vdW-DF2": 0.32, "r²SCAN+rVV10": 0.36, "optB88-vdW": 0.32, "RPBE": 0.22, "range": "0.14 eV, 46% of their mean size (0.04 eV without RPBE)"}, "reaction_energy_eV": {"rev-vdW-DF2": -0.22, "r²SCAN+rVV10": -0.25, "optB88-vdW": -0.22, "RPBE": -0.27, "range": "0.05 eV, 21% of their mean size (0.03 eV without RPBE)", "signs": "agree"}, "rates": {"about": "By transition-state theory, at kT/h over the highest in free energy of the top and the two sides, with no tunnelling, diffusion or count of equivalent paths. Where two fragments meet, a constant is per site, and is to be multiplied by both coverages. The adsorbate's atoms vibrate harmonically on a rigid slab, with imaginary modes and those under 50 cm⁻¹ raised to that, which understates the entropy of what is loosely bound.", "°C": [200, 300, 400], "forward": {"rev-vdW-DF2_zero_point_change_to_the_top_eV": -0.01, "rev-vdW-DF2_prefactor_over_the_top_at_300_°C_per_s": "3.0e+12", "log10_rate_constant_per_s": {"rev-vdW-DF2": [9.1, 9.7, 10.2], "r²SCAN+rVV10": [8.7, 9.4, 9.9], "optB88-vdW": [9.2, 9.8, 10.2], "RPBE": [10.2, 10.6, 10.9], "range": [1.5, 1.2, 1.0], "range_without_RPBE": [0.5, 0.4, 0.3]}}, "backward": {"rev-vdW-DF2_zero_point_change_to_the_top_eV": -0.02, "rev-vdW-DF2_prefactor_over_the_top_at_300_°C_per_s": "5.3e+12", "log10_rate_constant_per_s": {"rev-vdW-DF2": [7.1, 8.1, 8.8], "r²SCAN+rVV10": [6.4, 7.6, 8.3], "optB88-vdW": [7.2, 8.2, 8.9], "RPBE": [7.7, 8.6, 9.2], "range": [1.3, 1.0, 0.9], "range_without_RPBE": [0.8, 0.6, 0.6]}}}, "in_rev-vdW-DF2": {"apart": {"MoO2*": "Mo to 3 Mo and 3 Si; O to 2 Mo", "MoO*": "Mo to 3 Mo and 3 Si", "O*": "O to 2 Mo and 1 Si"}, "along_the_path": {"before": {"eV_against_the_top_on_the_structures_mesh": -0.33, "parting_Mo1–O3_Å": 2.11, "bonded": "Mo to 3 Mo and 3 Si; O to 2 Mo"}, "top": {"eV_against_the_top_on_the_structures_mesh": 0.0, "parting_Mo1–O3_Å": 3.18, "bonded": "Mo to 3 Mo and 3 Si; O to 2 Mo"}, "after": {"eV_against_the_top_on_the_structures_mesh": -0.53, "parting_Mo1–O3_Å": 3.98, "bonded": "Mo to 3 Mo and 3 Si; O to 2 Mo and 1 Si"}}, "at_the_top": {"bonds_to_the_slab_Å": {"Mo1–Si(s)": [2.46, 2.47, 2.49], "Mo1–Mo(s)": [3.06, 3.08, 3.08], "O3–Mo(s)": [1.91, 1.96]}, "own_bonds_Å": {"Mo1–O2": 1.7}, "bader_charge_e": -0.71, "bader_charges_e": {"Mo1": 1.01, "O2": -0.77, "O3": -0.96}, "work_function_eV": {"clean": 4.92, "with_it": 5.59}, "d_band_centre_of_the_bonded_atoms_when_clean_eV": -0.34, "largest_move_of_a_slab_atom_Å": 0.28, "wavenumbers_cm-1": "76 100 101 165 186 248 372 574 942", "structure_Å": "Mo1 0.00 0.00 0.91; O2 -0.33 -0.32 2.54; O3 -3.08 0.69 0.47; Mo(s) 0.53 0.68 -2.05; Si(s) -1.02 -1.24 -0.96; Mo(s) -1.94 1.56 -0.87; Mo(s) 1.64 -1.76 -1.02; Si(s) 2.21 0.66 0.07; Si(s) 0.42 2.32 0.11; Mo(s) -3.84 -0.42 -0.89"}}, "doubts": ["Some of these results are doubtful; see the notes after them."], "notes_on_the_results": {"doubts": ["On a rigid slab the saddle has no imaginary mode, so its lowest one is left out of the rates."]}, "run_times": ["a search for a fragment's poses with the learned potential PET-MAD (57 atoms): 434 s on 16 vCPUs (Intel Xeon).", "a search for a step's saddles with the learned potential PET-MAD (57 atoms): 516 s on 16 vCPUs (AMD EPYC).", "rev-vdW-DF2 search for a saddle and its ends in our DFT code, with the learned potential PET-MAD choosing the steps (57 atoms): 2,836 s on 16 vCPUs (Intel Xeon).", "rev-vdW-DF2 relaxation of a slab in our DFT code (54 atoms): 20 s on 16 vCPUs (AMD EPYC).", "rev-vdW-DF2 single point on a slab in our DFT code, with a search for lower electronic states, 3 runs (54 to 57 atoms): 14 to 141 s each on 16 vCPUs (AMD EPYC, Intel Xeon).", "r²SCAN+rVV10 single point on a slab in our DFT code, with a search for lower electronic states, 2 runs (54 to 57 atoms): 100 to 105 s each on 16 vCPUs (AMD EPYC, Intel Xeon).", "optB88-vdW single point on a slab in our DFT code, with a search for lower electronic states, 2 runs (54 to 57 atoms): 19 to 39 s each on 16 vCPUs (AMD EPYC, Intel Xeon).", "RPBE single point on a slab in our DFT code, with a search for lower electronic states, 2 runs (54 to 57 atoms): 16 to 30 s each on 16 vCPUs (AMD EPYC, Intel Xeon).", "searches for saddles and their ends with a learned potential, and not DFT (57 atoms): 25 s on one shared H100.", "rev-vdW-DF2 force constants of an adsorbate by finite differences in our DFT code (57 atoms): 203 s on 16 vCPUs (AMD EPYC)."]}